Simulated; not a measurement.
{"formula": "Y2NiSe", "space_group": "Cmcm", "property": "plasma frequency and Fermi velocity", "method": {"name": "r²SCAN", "program": "The DFT code and BoltzTraP2 26.3.1", "known_error": "In our tests on 28 metals, its plasma frequencies missed the measured ones by 13% in the median and were mostly too high, most of all in the magnets Fe and FeSn, at 1.7 and 2.6 times the measured."}, "notes": ["BoltzTraP2 interpolated the bands from 546 irreducible k-points. The sums over the Fermi surface are at 300 K, without spin–orbit coupling. The plasma frequency is Drude's, unscreened. All electrons are taken to have one mean free path λ, which isn't calculated. Correlations that make electrons heavier are left out."], "structure": {"cell": {"a": 3.909, "b": 22.059, "c": 4.128}, "sites": [["Y", "4c", 0, 0.0615, 0.25], ["Y", "4c", 0, 0.3264, 0.25], ["Ni", "4c", 0, 0.4654, 0.25], ["Se", "4c", 0, 0.1931, 0.25]], "relaxed_in": "r²SCAN", "starting_structure": "a calculated one from the Alexandria database"}, "values": {"plasma_frequency_eV": 2.78, "rms_fermi_velocity_1e5_m_per_s": 2.93, "resistivity_times_mean_free_path_1e-16_ohm_m2": 20.0, "lowest_plasma_frequency_eV": 1.77, "highest_plasma_frequency_eV": 3.26, "resistivity_times_mean_free_path_along_best_axis_1e-16_ohm_m2": 14.2, "resistivity_times_mean_free_path_along_worst_axis_1e-16_ohm_m2": 46.0}, "ground_state": {"method": "r²SCAN", "program": "dft", "energy_above_hull_meV_per_atom": 46, "magnetic_order": "none"}, "notes_on_the_results": {"notes": ["The plasma frequency is 3.26 eV along c, 3.06 along a and 1.77 along b, with a root mean square of 2.78. On their own k-mesh, these sums have 0.76 states per eV and atom at the Fermi level.", "The resistivity times λ is 14.2 × 10⁻¹⁶ Ω m² along c, 17.3 along a and 46.0 along b, with a harmonic mean of 20.0."]}, "run_times": {"this_property": ["r²SCAN single point with band energies (8 atoms, 240 k-points, bands at 96 k-points): 25 s on 4 vCPUs (AMD EPYC).", "r²SCAN single point with band energies, 4 runs (8 atoms, 240 k-points): from 15 s (bands at 238 k-points) to 16 s (bands at 546 k-points) on 16 vCPUs (AMD EPYC), summing to 61 s.", "BoltzTraP2, band interpolation and Boltzmann transport, 3 runs (8 atoms, 6 bands): from 3 s (96 irreducible k-points) to 5 s (546 irreducible k-points) on 4 vCPUs (AMD EPYC), summing to 11 s.", "Together these used 19 vCPU-minutes."]}}